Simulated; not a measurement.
{"formula": "La2LuSbO7", "space_group": "Imma", "property": "electric field gradients and quadrupole couplings", "method": {"name": "r²SCAN", "program": "dft", "known_error": "In our tests on 74 crystals, 83 quadrupole couplings of various elements lay typically 10% from the measured ones, and within 25% four times in five, though small ones can be far off."}, "notes": ["The gradients are for atoms at rest. Vzz is the tensor's principal value of largest size. A coupling is the size of eQVzz/h, for the isotope's tabulated quadrupole moment Q (Stone, IAEA, INDC(NDS)-0833, 2021). A site's number counts its element's sites in the structure's order.", "Spin–orbit coupling is left out, which can move the gradients at and beside Lu and Sb. In our tests it moved some heavy elements' by next to nothing, and Bi's in Bi₂Se₃ by over half.", "The remaining notes are on the crystal's structure and ground state.", "The gap in r²SCAN is typically 20 to 30% too narrow, by our tests.", "With spin–orbit coupling a gap in r²SCAN is usually too narrow, so it needn't be nearer the real one than the gap without."], "caution": "Some of these results are doubtful; see the notes after them.", "values": {"sites": {"La1": {"Vzz_1e21_V_per_m2": -16.1, "asymmetry": 0.81, "isotope": "139La", "quadrupole_coupling_size_MHz": 80.3, "highest_NQR_line_MHz": 16.0}, "La2": {"Vzz_1e21_V_per_m2": -18.4, "asymmetry": 0.59, "isotope": "139La", "quadrupole_coupling_size_MHz": 91.8, "highest_NQR_line_MHz": 18.9}, "Lu": {"Vzz_1e21_V_per_m2": 21.7, "asymmetry": 0.55, "isotope": "175Lu", "quadrupole_coupling_size_MHz": 1832, "highest_NQR_line_MHz": 380}, "Sb": {"Vzz_1e21_V_per_m2": 11.3, "asymmetry": 0.3, "Vzz_axis": "along b", "isotope": "121Sb", "quadrupole_coupling_size_MHz": 149, "highest_NQR_line_MHz": 43.8}, "O1": {"Vzz_1e21_V_per_m2": 0.78, "asymmetry": 0.53, "isotope": "17O", "quadrupole_coupling_size_MHz": 0.481, "highest_NQR_line_MHz": 0.138}, "O2": {"Vzz_1e21_V_per_m2": 8.52, "asymmetry": 0.85, "isotope": "17O", "quadrupole_coupling_size_MHz": 5.27, "highest_NQR_line_MHz": 1.43}, "O3": {"Vzz_1e21_V_per_m2": -1.79, "asymmetry": 0.42, "isotope": "17O", "quadrupole_coupling_size_MHz": 1.11, "highest_NQR_line_MHz": 0.322}, "O4": {"Vzz_1e21_V_per_m2": 7.84, "asymmetry": 0.11, "isotope": "17O", "quadrupole_coupling_size_MHz": 4.85, "highest_NQR_line_MHz": 1.45}}}, "structure": {"cell": {"a": 7.62, "b": 7.686, "c": 10.808}, "sites": [["La", "4a", 0, 0, 0], ["La", "4c", 0.25, 0.25, 0.25], ["Lu", "4d", 0.25, 0.25, 0.75], ["Sb", "4b", 0, 0, 0.5], ["O", "4e", 0, 0.25, 0.1291], ["O", "4e", 0, 0.25, 0.4392], ["O", "4e", 0, 0.25, 0.8522], ["O", "16j", 0.1904, 0.0295, 0.6234]], "relaxed_in": "r²SCAN", "starting_structure": "a guess, made by putting other elements into another crystal's structure, and relaxing or resizing it with learned potentials"}, "ground_state": {"method": "r²SCAN", "program": "dft", "energy_above_hull_meV_per_atom": 0, "magnetic_order": "none"}, "notes_on_the_results": {"notes": ["By Löwdin's projections, Sb's p orbital along the axis of Vzz holds 0.58 electrons, and the two across it 0.59 each on average. These counts move charge from anions to cations, so they compare only between sites with like neighbours, and to about 0.03 electron. In our tests an imbalance of under 0.2 electron followed the gradient poorly.", "Where the asymmetry is near 1, Vzz's sign and axis say little."]}, "run_times": {"this_property": ["r²SCAN single point with electric field gradients (22 atoms, 5×5×5 k-mesh): 66 s on 4 vCPUs (Intel Xeon).", "r²SCAN single point (22 atoms, 5×5×5 k-mesh): 74 s on 4 vCPUs (Intel Xeon).", "Together these used 9.3 vCPU-minutes."]}}